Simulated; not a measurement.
{"formula": "Ta2RhAu", "space_group": "I4/mmm", "property": "Bader charges", "method": {"name": "r²SCAN, with Bader's analysis of the density", "program": "our DFT code", "known_error": "In our tests on over 100 crystals, our DFT code's and VASP's mean charges of an element differed by 0.01 e in the median, and by about 0.3 e at most, in perchlorates, where our DFT code's match a calculation with all the electrons."}, "notes": ["A Bader charge is not an oxidation state: in a salt it's usually smaller, and in an alloy it also counts how the atoms share the space.", "Our own script averages the atoms' charges, and gives any maximum of the density on a bond between two like atoms of a non-metal or metalloid to those atoms.", "Electrons between the atoms, as in an electride, count as an atom's unless the density has a maximum there.", "The values leave out spin–orbit coupling."], "structure": {"cell": {"a": 3.974, "c": 8.243}, "sites": [["Ta", "4d", 0, 0.5, 0.25], ["Rh", "2a", 0, 0, 0], ["Au", "2b", 0, 0, 0.5]], "relaxed_in": "r²SCAN", "starting_structure": "a calculated one from the Alexandria database"}, "values": {"mean_charges_e": {"Ta": 1.02, "Rh": -0.84, "Au": -1.2}, "mean_basin_volumes_Å3": {"Ta": 14.2, "Rh": 17.2, "Au": 19.4}}, "ground_state": {"method": "r²SCAN", "program": "our DFT code", "energy_above_hull_meV_per_atom": 66, "magnetic_order": "none"}, "run_times": {"this_property": ["Our DFT code, r²SCAN single point with Bader charges (4 atoms, 3,200 k-points): 25 s on 4 vCPUs (Intel Xeon)."]}}